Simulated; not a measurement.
{"formula": "C10H6N2O2", "space_group": "P-1", "property": "relaxed structure and formation energy", "method": {"name": "r²SCAN+rVV10", "program": "dft", "known_error": "On molecular and organic crystals with hydrogen in our tests, none with a Hubbard U, it put 14 formation energies 0.1 eV per atom below their measured enthalpies, and made volumes 5% too small, on average. Its competing phases and elements may have used any of our builds. Put on one zero, their energies agreed within 0.13 meV per atom in nine of ten, but about one magnetic run in fifty ended in another state."}, "notes": ["The hull is built from a list of measured and predicted phases of these elements, in the same method. Most of those were relaxed by a learned potential and then loosely by DFT, which in a few left the potential's cell as it was.", "The formation energy leaves out zero-point energy, which matters with so much hydrogen.", "The cohesive energy is relative to free atoms, and not to free molecules.", "An organic compound can lie far above the hull and still keep, since its bonds change only over high barriers.", "The groups are judged by their atoms' distances, and leave out bonds to metals.", "A label such as C1 counts that element's sites, in the structure's order.", "The formation energy is relative to graphite, H₂ molecules, O₂ molecules and N₂ molecules.", "Our list of phases has no other structure of this formula, so none was compared.", "In a crystal of molecules, the gap in r²SCAN+rVV10 was typically 35 to 45% narrower than by G₀W₀ in our tests."], "values": {"formation_energy_eV_per_atom": -0.02, "energy_above_hull_meV_per_atom": 382, "cohesive_energy_eV_per_atom": 5.34, "band_gap_eV": 2.01, "gap_is_direct": false, "least_direct_gap_eV": 2.04, "density_g_per_cm3": 1.49, "volume_Å3_per_atom": 10.34, "magnetic_order": "none", "covalent_groups_of_non_metals_per_formula_unit": {"C10H6N2O2": 1}, "dimensions_of_bonding": 0, "is_polar": false, "nearest_neighbours_Å": {"C–H": 1.08, "C–N": 1.16, "C–O": 1.22, "C–C": 1.36}, "neighbours": {"C1, C9 and C10": "1 H at 1.08 Å and 2 C at 1.36 to 1.41 Å (C–C–C 106 to 127°)", "C2, C6 and C8": "1 O at 1.22 to 1.36 Å and 2 C at 1.37 to 1.50 Å", "C3": "3 C (1 at 1.36, 1 at 1.42 and 1 at 1.49 Å)", "C4": "3 H at 1.09 Å and 1 C at 1.50 Å", "C5 and C7": "1 N at 1.16 Å and 1 C at 1.40 to 1.42 Å (N–C–C 178°)", "H1, H2, H3, H4, H5 and H6": "1 C at 1.08 to 1.09 Å", "O1": "2 C at 1.36 Å (106° apart)", "O2": "1 C at 1.22 Å", "N1 and N2": "1 C at 1.16 Å"}, "lowest_mixture_of_other_formulas": [{"formula": "NH4CH2O2N", "space_group": "Ibam", "share_of_atoms": 0.55, "formation_energy_eV_per_atom": -0.731, "structure_is_from": "the Materials Project"}, {"formula": "C", "share_of_atoms": 0.45}], "energy_above_that_mixture_meV_per_atom": 382}, "measured": ["Measured at an unlisted temperature: a = 7.634 Å, b = 8.243 Å, c = 8.507 Å, α = 69.10°, β = 64.97° and γ = 72.96° (Acta Crystallographica C, 1997; COD 2006748). The relaxed volume is 7.4% smaller. In the measured cell, the relaxed fractional coordinates put every atom but H within 0.16 Å of its measured place, and every H within 0.42 Å. A measured place of H is often rough, above all where it was found with X-rays, which hardly see H and put it too near the atom that it is bonded to. One C atom's nearest N in the measured crystal lies at 1.13 Å, and in the relaxed one those two lie 1.16 Å apart. Either the calculation or the measurement may be at fault, since published coordinates are often much less sure than the cell.", "Measured: volume 11.17 Å³/atom (293 K, diffraction)."], "structure": {"cell": {"a": 7.291, "b": 8.182, "c": 8.199, "alpha": 68.25, "beta": 67.4, "gamma": 73.56}, "sites": [["C", "2i", 0.0049, 0.01, 0.2496], ["C", "2i", 0.1226, 0.1147, 0.623], ["C", "2i", 0.1691, 0.9854, 0.1025], ["C", "2i", 0.2098, 0.3138, -0.0085], ["C", "2i", 0.2404, 0.8199, 0.0623], ["C", "2i", 0.2399, 0.3644, 0.5124], ["C", "2i", 0.2453, 0.531, 0.5212], ["C", "2i", 0.2813, 0.1317, 0.9663], ["C", "2i", 0.2821, 0.1049, 0.4646], ["C", "2i", 0.357, 0.2667, 0.3925], ["H", "2i", 0.0397, 0.8612, 0.7251], ["H", "2i", 0.0612, 0.3647, -0.0274], ["H", "2i", 0.1946, 0.3127, 0.1296], ["H", "2i", 0.3155, 0.4017, 0.8902], ["H", "2i", 0.3379, -0.0066, 0.4085], ["H", "2i", 0.4802, 0.3076, 0.2688], ["O", "2i", 0.0959, 0.2745, 0.6523], ["O", "2i", 0.4221, 0.1022, 0.8335], ["N", "2i", 0.2458, 0.6672, 0.5341], ["N", "2i", 0.3003, 0.6875, 0.0241]], "relaxed_in": "r²SCAN+rVV10", "before_relaxation": {"source": "a measured one from the Crystallography Open Database", "space_group": "P-1", "cell": {"a": 7.634, "b": 8.243, "c": 8.507, "alpha": 69.1, "beta": 64.97, "gamma": 72.96}, "sites": [["C", "2i", 0.0038, 0.0031, 0.251], ["C", "2i", 0.1227, 0.1186, 0.6234], ["C", "2i", 0.1617, 0.9805, 0.1048], ["C", "2i", 0.2175, 0.2992, 0.0056], ["C", "2i", 0.2306, 0.8172, 0.0576], ["C", "2i", 0.2378, 0.3625, 0.516], ["C", "2i", 0.2407, 0.5307, 0.5231], ["C", "2i", 0.2763, 0.1224, 0.9743], ["C", "2i", 0.2785, 0.1067, 0.4705], ["C", "2i", 0.3524, 0.264, 0.4012], ["H", "2i", 0.032, 0.8867, 0.7232], ["H", "2i", 0.092, 0.346, 0.008], ["H", "2i", 0.21, 0.3, 0.124], ["H", "2i", 0.317, 0.376, 0.906], ["H", "2i", 0.324, 0.007, 0.422], ["H", "2i", 0.457, 0.303, 0.292], ["O", "2i", 0.0957, 0.2775, 0.6535], ["O", "2i", 0.4127, 0.0909, 0.8433], ["N", "2i", 0.2402, 0.6636, 0.5336], ["N", "2i", 0.2886, 0.691, 0.0145]]}}, "notes_on_the_results": {"notes": ["DFT reaches this structure both by itself and after a learned potential has taken the relaxation's first steps. No distortion of lower symmetry was looked for, except any that an order of spins or orbitals brings, so the crystal may be unstable against one.", "Its volume ends 7% smaller than in the measured structure from which it began. The calculation leaves out thermal and zero-point expansion.", "The strongest bonds, judged by their lengths, form separate C₁₀H₆O₂N₂ groups, and the shortest contact between those is H–H at 2.28 Å. Between atoms other than H it is C–O at 3.02 Å.", "No moments survive from a start with parallel spins.", "The band gap is indirect, from the zone-boundary point k = (0.5, 0.5, 0.5) to a point near k = (0.3, −0.37, 0.13). The least direct gap lies at the zone-boundary point k = (0.5, 0.5, 0.5). Here k is in the reciprocal axes of the conventional cell."]}, "run_times": {"relaxation_and_ground_state": ["The learned potential PET-MAD, first guess at the structure, which DFT may not use (40 atoms): 27 s on 4 vCPUs (AMD EPYC).", "r²SCAN+rVV10 single point, 2 runs (40 atoms, 3×3×3 k-mesh, spin-polarised): 9 to 26 s each on 16 vCPUs.", "r²SCAN+rVV10 relaxation, 5 runs (40 atoms): from 9 s (24 k-points, 2 steps) to 23 s (3×3×3 k-mesh, 16 steps) on 16 vCPUs (AMD EPYC), summing to 82 s.", "r²SCAN+rVV10 single point with band energies, 3 runs (40 atoms, 24 k-points): from 9 s (bands at 30 k-points) to 13 s (bands at 62 k-points) on 16 vCPUs (AMD EPYC), summing to 32 s.", "Together these used 42 vCPU-minutes."]}}